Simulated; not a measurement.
{"formula": "CaMg2Pd9", "space_group": "P4/mmm", "property": "orbital make-up of the electronic states", "method": {"name": "r²SCAN, with Löwdin's projections of the states", "program": "our DFT code", "known_error": "In our tests on 61 crystals, our DFT code and VASP agreed within 0.05 eV on a centre and 1 point on a share nine times in ten, but another choice of orbitals often changes a share by 10 to 60% of itself, and typically moves a centre by 0.1 eV, or by 0.3 for an early metal's d and 0.7 for a metal's p."}, "notes": ["Our DFT code projects the states on free atoms' orbitals, made orthogonal by Löwdin's method, and our own script averages over energy, so counts and shares are approximate.", "A shell's centre is the mean energy of the middle 80% of its filled states, over all its element's atoms, and its marks are the means around their 10% and 90% points. Its count includes its share of the bonds, so a formally empty shell has one too.", "Energies are from the Fermi level, and states are counted down to −12 eV. A shell may have gaps between its marks, so its centre is a mean and needn't be a level. Weight in a distant band can pull a mark far out, and the centre too.", "Densities of states are of both spins, and are converged to about 5%, except beside narrow peaks and in dips. Those at the Fermi level are averaged over about 0.1 eV, so beside a steep edge they take in its tail.", "The rest of the states lies in shells that aren't named, such as most elements' outer s, or in no orbital, as between the atoms. Most metals' empty p shells aren't projected on, so their neighbours' counts and shares take in part of that weight.", "The empty d shell of Ca is projected on for the shares, and not for the counts.", "The d shell of Ca is wide enough to take in part of the neighbours' states, so its weight at the Fermi level can be too high."], "values": {"filled_shells": {"Pd 4d": {"electrons_per_atom": 9.5, "centre_eV": -2.46, "lower_mark_eV": -4.1, "upper_mark_eV": -0.8}}, "states_at_the_fermi_level_per_eV_per_atom": 0.86, "mean_states_per_eV_per_atom_in_ranges_from_the_fermi_level": {"−1.5 to 0 eV": 1.37, "−0.3 to 0 eV": 1.03, "0 to 0.3 eV": 0.61, "0 to 1.5 eV": 0.3}, "shares_at_the_fermi_level_percent": {"Pd 4d": 82, "Ca 3d": 2, "the rest": 16}, "states_at_the_fermi_level_per_eV_per_atom_of_its_element": {"Ca 3d": 0.16, "Pd 4d": 0.95}}, "structure": {"cell": {"a": 3.993, "c": 11.907}, "sites": [["Ca", "1a", 0, 0, 0], ["Mg", "2g", 0, 0, 0.3389], ["Pd", "1c", 0.5, 0.5, 0], ["Pd", "2e", 0, 0.5, 0.5], ["Pd", "2h", 0.5, 0.5, 0.3388], ["Pd", "4i", 0, 0.5, 0.1787]], "relaxed_in": "r²SCAN", "starting_structure": "a calculated one from the Alexandria database"}, "ground_state": {"method": "r²SCAN", "program": "our DFT code", "energy_above_hull_meV_per_atom": 27, "magnetic_order": "none"}, "notes_on_the_results": {"notes": ["Within 1.5 eV of the Fermi level the density of states, per eV and atom and averaged over about 0.1 eV, is highest (2.63) at −1.45 eV. Within 1.5 eV of the Fermi level it is lowest (0.14) at +1.45 eV."]}, "run_times": {"this_property": ["Our DFT code, r²SCAN single point with density of states, 2 runs (12 atoms, 243 k-points, 1,734-point k-mesh for the density of states): 16 to 19 s each on 16 vCPUs (AMD EPYC).", "Of these, the runs added for the analysis of the shells (methods run: r²SCAN) used 5.1 vCPU-minutes.", "Of these, the runs added for the analysis of the Fermi level (methods run: r²SCAN) used 4.3 vCPU-minutes.", "A calculation may also rest on runs that weren't added for it."]}}